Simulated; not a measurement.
{"formula": "Hf5O2N5", "space_group": "Cm", "property": "orbital make-up of the electronic states", "method": {"name": "r²SCAN, with Löwdin's projections of the states", "program": "our DFT code", "known_error": "In our tests on 61 crystals, our DFT code and VASP agreed within 0.05 eV on a centre and 1 point on a share nine times in ten, but another choice of orbitals often changes a share by 10 to 60% of itself, and typically moves a centre by 0.1 eV, or by 0.3 for an early metal's d and 0.7 for a metal's p."}, "notes": ["Our DFT code projects the states on free atoms' orbitals, made orthogonal by Löwdin's method, and our own script averages over energy, so counts and shares are approximate.", "A shell's centre is the mean energy of the middle 80% of its filled states, over all its element's atoms, and its marks are the means around their 10% and 90% points. Its count includes its share of the bonds, so a formally empty shell has one too.", "What a shell has below the lowest energy that is counted, as in the 2s bands of N, O and F, is left out, so its count can be short.", "Energies are from the Fermi level, and states are counted down to −12 eV. A shell may have gaps between its marks, so its centre is a mean and needn't be a level. Weight in a distant band can pull a mark far out, and the centre too.", "Densities of states are of both spins, and are converged to about 5%, except beside narrow peaks and in dips. Those at the Fermi level are averaged over about 0.1 eV, so beside a steep edge they take in its tail.", "The rest of the states lies in shells that aren't named, such as most elements' outer s, or in no orbital, as between the atoms. Most metals' empty p shells aren't projected on, so their neighbours' counts and shares take in part of that weight.", "These states are calculated without spin–orbit coupling, which would split Hf 5d."], "caution": "The crystal's structure or ground state is in some doubt; see the notes after the results.", "values": {"filled_shells": {"Hf 5d": {"electrons_per_atom": 2.0, "centre_eV": -5.29, "lower_mark_eV": -7.5, "upper_mark_eV": -2.3}, "O 2p": {"electrons_per_atom": 4.9, "centre_eV": -6.28, "lower_mark_eV": -7.8, "upper_mark_eV": -4.0}, "N 2p": {"electrons_per_atom": 4.2, "centre_eV": -4.62, "lower_mark_eV": -6.7, "upper_mark_eV": -2.9}}, "states_at_the_fermi_level_per_eV_per_atom": 0.083, "mean_states_per_eV_per_atom_in_ranges_from_the_fermi_level": {"−1.5 to 0 eV": 0.054, "−0.3 to 0 eV": 0.08, "0 to 0.3 eV": 0.087, "0 to 1.5 eV": 0.22}, "shares_at_the_fermi_level_percent": {"Hf 5d": 76, "N 2p": 17, "O 2p": 4, "the rest": 3}, "states_at_the_fermi_level_per_eV_per_atom_of_its_element": {"Hf 5d": 0.15, "O 2p": 0.019, "N 2p": 0.034}}, "structure": {"cell": {"a": 10.33, "b": 3.063, "c": 9.148, "beta": 105.95}, "sites": [["Hf", "2a", 0, 0, 0], ["Hf", "2a", 0.1002, 0, 0.4252], ["Hf", "2a", 0.221, 0, 0.8384], ["Hf", "2a", 0.4163, 0, 0.6198], ["Hf", "2a", 0.8092, 0, 0.2166], ["O", "2a", 0.1573, 0, 0.2137], ["O", "2a", 0.7633, 0, 0.471], ["N", "2a", 0.0651, 0, 0.635], ["N", "2a", 0.3779, 0, 0.0693], ["N", "2a", 0.4484, 0, 0.3655], ["N", "2a", 0.6211, 0, 0.9348], ["N", "2a", 0.8515, 0, 0.7751]], "relaxed_in": "r²SCAN", "starting_structure": "a calculated one from the Materials Project"}, "ground_state": {"method": "r²SCAN", "program": "our DFT code", "energy_above_hull_meV_per_atom": 79, "magnetic_order": "none"}, "notes_on_the_results": {"notes": ["Within 1.5 eV of the Fermi level the density of states, per eV and atom and averaged over about 0.1 eV, is highest (0.37) at the upper end of that range. Within 1.5 eV of the Fermi level it is lowest (0.020) at the lower end of that range.", "The remaining notes are on the crystal's structure and ground state.", "Another structure of this formula, one from the Materials Project in space group C2/m, lies 19 meV per atom below the crystal."]}, "run_times": {"this_property": ["Our DFT code, r²SCAN single point with density of states (12 atoms, 576 k-points, 3,872-point k-mesh for the density of states): 2.4 min on 16 vCPUs (AMD EPYC)."]}}